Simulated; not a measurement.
{"molecule": "Pt(CO)2(thf)", "what": "How dicarbonyl(tetrahydrofuran)platinum ionises, takes up an electron and breaks into ions, in the gas", "formula": "C6H8O3Pt", "ligands": {"CO": "carbonyl", "thf": "tetrahydrofuran"}, "about": "Each species is calculated as one molecule in vacuum, in its lowest form found. Molecules are chosen to fill series, and some have never been made.", "series": ["The ions of Pt(CO)2L (L neutral), in the gas", "Ions by the loss of CO from Pt(CO)2L (L neutral), in the gas", "Ions by the loss of L from Pt(CO)2L (L neutral), in the gas"], "method": {"program": "PySCF 2.15.1, with density fitting. Our own code converges most of its orbitals, by direct minimisation, moves the atoms, and does some of its sums in a faster order.", "structures": "Relaxed in ωB97X-D3(BJ) and def2-TZVP (def2-SVP on C and H past 12 atoms), with core potentials beyond Kr, and with diffuse s and p functions for an anion. Differences of its forces gave the harmonic vibrations. Hirshfeld's charges and spins rest on spherical, spin-restricted Hartree–Fock atoms in their ground configurations, with fractional fillings.", "search": "A neutral's shapes, conformers and spins were searched with the learned potential OrbMol-v2, and then with DFT. Each ion was relaxed in its likely spins, first in def2-SVP, from the neutral's structure, from forms that the potential proposed and, with up to 8 atoms, from stretched and bent ones. It's the lowest form that any start reached, even if its bonds changed. Other isomers weren't searched for, and may lie lower.", "energies": "Differences of single points on those structures, with all electrons and scalar relativity (X2C), in x2c-TZVPPall with diffuse s, p and d functions (on H, x2c-TZVPall with a diffuse s). Each electronic state is the lowest found in ωB97X-D3(BJ), and the other methods start from it. Open shells are unrestricted, and so is a singlet where that was found to lower it. The main method is ωB97M-V, whose VV10 term is added after convergence, and B2GP-PLYP is a double hybrid. Each species has the spin that is lowest in ωB97M-V, unless all three other functionals put another lower. PBE0, and r²SCAN more so, tend to spread a hole or an extra electron too widely, which makes such ions too stable. An anion counts only if it holds its electron, in ωB97M-V and at its own structure, since the energy of one that doesn't depends on the basis.", "shared_terms": "Every method's value includes the same spin–orbit shift, from two-component X2C with Boettger's screening, in a split-valence basis, with 30% exact and 70% non-collinear Slater exchange, whose spin part is scaled where a transition metal's spin would otherwise change. In tests that scaling itself lowered a state by up to 0.14 eV (2% of an ionisation energy), and which states had it isn't recorded. The shift can also miss much of a degenerate level's lowering, which matters most in small radicals of heavy metals. Adiabatic values and thresholds are for 0 K, with the same unscaled zero-point energies. Vertical ones have none. An affinity is positive where the anion lies below the neutral.", "neutrals_whose_search_was_refined_in_PBE0-D3(BJ)_in_dft": ["Pt(CO)2(thf)", "CO", "Pt(CO)2", "THF"]}, "checks_against_measurements": ["On 24 measured vertical ionisation energies of transition metals' compounds (d⁰ and d¹⁰ halides and oxides, metallocenes and two carbonyls), ωB97M-V is off by a mean of 0.22 eV (2.3%), which passes the limit of 5% that was set beforehand, as do its trends. It had no case like this one, so this counts as unchecked.", "On 23 measured adiabatic ionisation energies of transition metals' compounds (small oxides, carbonyls, Cp compounds and three monofluorides), ωB97M-V is off by a mean of 0.22 eV (2.9%), which passes the limit of 5% that was set beforehand, as do its trends. It had no case like this one, so this counts as unchecked.", "On 36 measured adiabatic electron affinities of transition metals' compounds (mostly oxides and carbonyls, with only two halides), ωB97M-V is off by a mean of 0.20 eV (9.8%), which passes the limit of 12% that was set beforehand, as do its trends. It had no case like this one, so this counts as unchecked.", "On 14 measured vertical detachment energies (two thirds of them of metal halides' closed-shell anions), ωB97M-V is off by a mean of 0.13 eV (2.7%), but that is too few to judge. It gave no value for 1 more. Its mean signed error is -2.0%, and its largest is 0.22 eV. Its differences between related molecules are 17% off, and 5 of the 5 that are clearly not zero have the right sign. The other methods' mean errors are PBE0-D3(BJ) 11.1% on 14, r²SCAN-D4 15.0% on 14, B2GP-PLYP-D3(BJ) 5.4% on 14, CCSD(T) 1.2% on 14.", "On 16 measured thresholds of dissociative ionisation (of halomethanes, three hydrides and three carbonyls), ωB97M-V is off by a mean of 0.25 eV (2.1%), which passes the limit of 3% that was set beforehand, as do its trends. It had no case like this one, so this counts as unchecked.", "Vertical affinities and the other thresholds have no check of their own."], "check_of_the_search": "120 of these molecules, of up to 25 atoms, were drawn at random and calculated again from other starts, with twice the search. Of 63 main-group ones, 59 kept their ionisation energies and adiabatic affinity within 0.05 eV (about 0.5% of an ionisation energy), and in 1 a value changed by over 0.2 eV or only one search found the ion. Of 57 with a transition metal, 54 kept their ionisation energies and adiabatic affinity within 0.05 eV (about 0.5% of an ionisation energy), and in none a value changed by over 0.2 eV or only one search found the ion.", "check_in_a_second_code": "Psi4 1.11 repeated ωB97M-V's single points for 56 small molecules drawn at random, from its own first guess and with no search for the electronic state. Of 99 adiabatic ionisation energies and affinities, 88 agree within 0.02 eV (about 0.2% of an ionisation energy, or 1% of an affinity), and 9 differ by over 0.1 eV. In 8 of those Psi4's total energies are the higher, as they would be if it stopped in a higher state. The median difference is 0.3 meV. ", "doubts": ["Some of these results are doubtful; see the notes after them."], "ionisation": {"vertical_ionisation_energy": {"eV": {"ωB97M-V": 8.38, "PBE0-D3(BJ)": 8.39, "r²SCAN-D4": 8.33, "B2GP-PLYP-D3(BJ)": 8.75}, "agreement": "They agree on its sign, and span 0.42 eV (5% of ωB97M-V's).", "of_which_eV": {"spin–orbit": -0.13}}, "adiabatic_ionisation_energy": {"eV": {"ωB97M-V": 7.25, "PBE0-D3(BJ)": 7.37, "r²SCAN-D4": 7.46, "B2GP-PLYP-D3(BJ)": 7.53}, "agreement": "They agree on its sign, and span 0.28 eV (4% of ωB97M-V's).", "of_which_eV": {"zero-point": 0.01, "spin–orbit": -0.03}}, "the_ion's_relaxation_from_the_neutral's_structure_in_ωB97M-V_eV": -1.25, "the_orbital_that_is_emptied_in_ωB97M-V": {"percent_on": {"Pt 5d": 52, "O 2p": 16, "Pt 6s": 15, "C 2p": 9}, "rms_radius_Å": 1.7, "without_that_electron_it_is_a": "doublet"}}, "attachment": {"vertical_electron_affinity": {"eV": {"ωB97M-V": 0.18, "PBE0-D3(BJ)": 0.36, "r²SCAN-D4": 0.45, "B2GP-PLYP-D3(BJ)": 0.24}, "agreement": "They agree on its sign, and span 0.27 eV (150% of ωB97M-V's).", "of_which_eV": {"spin–orbit": 0.03}}, "adiabatic_electron_affinity": {"the_ion_is": "loosely held pieces", "eV": {"ωB97M-V": 0.9, "PBE0-D3(BJ)": 1.1, "r²SCAN-D4": 1.12, "B2GP-PLYP-D3(BJ)": 0.87}, "agreement": "They agree on its sign, and span 0.25 eV (28% of ωB97M-V's).", "of_which_eV": {"zero-point": 0.04, "spin–orbit": 0.0}}, "anion's_vertical_detachment_energy": {"the_ion_is": "loosely held pieces", "eV": {"ωB97M-V": 1.21, "PBE0-D3(BJ)": 1.4, "r²SCAN-D4": 1.46, "B2GP-PLYP-D3(BJ)": 1.17}, "agreement": "They agree on its sign, and span 0.29 eV (24% of ωB97M-V's).", "of_which_eV": {"spin–orbit": 0.05}}, "the_ion's_relaxation_from_the_neutral's_structure_in_ωB97M-V_eV": -0.69, "the_extra_electron's_orbital_in_the_relaxed_anion_in_ωB97M-V": {"percent_on": {"C 2p": 64, "O 2p": 23, "beyond the free atoms' filled and partly filled shells": 13}, "rms_radius_Å": 2.4, "without_that_electron_it_is_a": "singlet"}, "notes": ["Pt(CO)2(thf)⁻ has 1 stretched or broken Pt–O bond (4.56 Å). Without the long bond, its pieces are C2O2Pt (Hirshfeld charge -0.87) and C4H8O (Hirshfeld charge -0.13).", "A spectrum is unlikely to show the adiabatic value, since that form is so unlike the neutral, and a barrier may lie between them."]}, "breaking": {"a_threshold_is": "The least energy that an electron has to bring, for two parts at rest in their lowest forms. An ion can appear later than that, since no barrier or rate of breaking is calculated, and attachment happens only at the molecule's resonances, which aren't calculated either. A negative threshold means that the step gives out energy. To break a bond into neutrals or an ion pair, an electron usually has to excite the molecule first, which can take several eV more than the energy given. Only the breaks that are listed were calculated, and another, such as one within a ligand or the loss of H2 or HX, may need less.", "breaks": [{"parts": [{"species": "Pt(CO)(thf)", "name": "carbonyl(tetrahydrofuran)platinum", "spins": {"Pt(CO)(thf)": "singlet"}, "notes": ["Its ions weren't calculated here."]}, {"species": "CO", "name": "carbon monoxide", "spins": {"CO": "singlet", "CO⁺": "doublet"}, "in_ωB97M-V_eV": {"adiabatic ionisation energy": 14.21}, "notes": ["No form of CO⁻ was found that holds its electron and lies less than 1 eV above CO, in ωB97X-D3(BJ) and without zero-point energy."]}], "thresholds": [{"bond dissociation energy at 0 K": "Pt(CO)2(thf) → Pt(CO)(thf) + CO", "eV": {"ωB97M-V": 0.76, "PBE0-D3(BJ)": 0.98, "r²SCAN-D4": 1.1, "B2GP-PLYP-D3(BJ)": 0.83}, "agreement": "They agree on its sign, and span 0.34 eV (45% of ωB97M-V's).", "of_which_eV": {"zero-point": -0.05, "spin–orbit": 0.08}}, {"dissociative ionisation": "e⁻ + Pt(CO)2(thf) → Pt(CO)(thf) + CO⁺ + 2 e⁻", "eV": {"ωB97M-V": 14.97, "PBE0-D3(BJ)": 14.96, "r²SCAN-D4": 14.93, "B2GP-PLYP-D3(BJ)": 14.85}, "agreement": "They agree on its sign, and span 0.12 eV (1% of ωB97M-V's).", "of_which_eV": {"zero-point": -0.04, "spin–orbit": 0.08}, "dissociation_energy_of_Pt(CO)2(thf)⁺_into_these_in_ωB97M-V_eV": 7.73}]}, {"parts": [{"species": "Pt(CO)2", "name": "dicarbonylplatinum", "spins": {"Pt(CO)2": "singlet", "Pt(CO)2⁺": "doublet", "Pt(CO)2⁻": "doublet"}, "in_ωB97M-V_eV": {"adiabatic ionisation energy": 8.71, "adiabatic electron affinity": 0.83}}, {"species": "THF", "name": "tetrahydrofuran", "spins": {"THF": "singlet", "THF⁺": "doublet"}, "in_ωB97M-V_eV": {"adiabatic ionisation energy": 9.22}, "notes": ["No form of THF⁻ was found that holds its electron and lies less than 1 eV above THF, in ωB97X-D3(BJ) and without zero-point energy."]}], "thresholds": [{"bond dissociation energy at 0 K": "Pt(CO)2(thf) → Pt(CO)2 + THF", "eV": {"ωB97M-V": 0.28, "PBE0-D3(BJ)": 0.31, "r²SCAN-D4": 0.44, "B2GP-PLYP-D3(BJ)": 0.39}, "agreement": "They agree on its sign, and span 0.16 eV (57% of ωB97M-V's).", "of_which_eV": {"zero-point": -0.04, "spin–orbit": 0.09}}, {"dissociative ionisation": "e⁻ + Pt(CO)2(thf) → Pt(CO)2⁺ + THF + 2 e⁻", "eV": {"ωB97M-V": 8.99, "PBE0-D3(BJ)": 9.32, "r²SCAN-D4": 9.74, "B2GP-PLYP-D3(BJ)": 9.56}, "agreement": "They agree on its sign, and span 0.75 eV (8% of ωB97M-V's).", "of_which_eV": {"zero-point": -0.02, "spin–orbit": 0.02}, "dissociation_energy_of_Pt(CO)2(thf)⁺_into_these_in_ωB97M-V_eV": 1.74}, {"dissociative ionisation": "e⁻ + Pt(CO)2(thf) → Pt(CO)2 + THF⁺ + 2 e⁻", "eV": {"ωB97M-V": 9.5, "PBE0-D3(BJ)": 9.36, "r²SCAN-D4": 9.36, "B2GP-PLYP-D3(BJ)": 9.71}, "agreement": "They agree on its sign, and span 0.35 eV (4% of ωB97M-V's).", "of_which_eV": {"zero-point": -0.14, "spin–orbit": 0.09}, "dissociation_energy_of_Pt(CO)2(thf)⁺_into_these_in_ωB97M-V_eV": 2.26}, {"dissociative attachment": "e⁻ + Pt(CO)2(thf) → Pt(CO)2⁻ + THF", "eV": {"ωB97M-V": -0.54, "PBE0-D3(BJ)": -0.75, "r²SCAN-D4": -0.75, "B2GP-PLYP-D3(BJ)": -0.49}, "agreement": "They agree on its sign, and span 0.26 eV (48% of ωB97M-V's).", "of_which_eV": {"zero-point": -0.06, "spin–orbit": 0.02}, "dissociation_energy_of_Pt(CO)2(thf)⁻_into_these_in_ωB97M-V_eV": 0.35}, {"ion pair": "e⁻ + Pt(CO)2(thf) → Pt(CO)2⁻ + THF⁺ + e⁻", "eV": {"ωB97M-V": 8.68, "PBE0-D3(BJ)": 8.3, "r²SCAN-D4": 8.17, "B2GP-PLYP-D3(BJ)": 8.83}, "agreement": "They agree on its sign, and span 0.66 eV (8% of ωB97M-V's).", "of_which_eV": {"zero-point": -0.15, "spin–orbit": 0.02}}]}], "notes": ["Some or all of the channels that give an ion of Pt(CO)(thf) are missing here, and they may need much less than those given."]}, "structures": [{"species": "Pt(CO)2(thf)", "spin": "singlet", "in_ωB97X-D3(BJ)": {"parts": [{"part": "Pt", "count": 1, "Hirshfeld_charge_e": 0.05}, {"part": "CO", "count": 1, "distances_Å": {"Pt–C": 1.899}, "Hirshfeld_charge_e": -0.06}, {"part": "CO", "count": 1, "distances_Å": {"Pt–C": 1.884}, "Hirshfeld_charge_e": -0.08}, {"part": "thf", "count": 1, "distances_Å": {"Pt–O": 2.488}, "Hirshfeld_charge_e": 0.09}], "angles_degrees": {"C–Pt–C": [137], "C–Pt–O": [111]}, "zero_point_energy_eV": 3.677, "atoms_Å": "Pt 0.000 0.000 0.000; C -1.879 -0.048 0.274; O -2.983 -0.244 0.490; C 1.458 -1.179 0.185; O 2.239 -2.000 0.349; C 2.900 2.309 0.115; C 2.998 1.799 -1.343; C 1.616 2.113 -1.935; O 0.736 2.234 -0.812; C 1.494 2.916 0.193; H 2.999 1.476 0.827; H 3.675 3.050 0.359; H 3.197 0.718 -1.367; H 3.797 2.295 -1.911; H 1.213 1.330 -2.592; H 1.621 3.073 -2.484; H 0.987 2.766 1.156; H 1.506 3.996 -0.042"}}, {"species": "Pt(CO)2(thf)⁺", "spin": "doublet", "⟨S²⟩_in_ωB97M-V": 0.75, "starts_relaxed": {"by the learned potential": 22, "by DFT": 3}, "in_ωB97X-D3(BJ)": {"parts": [{"part": "Pt", "count": 1, "Hirshfeld_charge_e": 0.35, "Hirshfeld_spin": 0.71}, {"part": "CO", "count": 1, "distances_Å": {"Pt–C": 1.985}, "Hirshfeld_charge_e": 0.15, "Hirshfeld_spin": 0.12}, {"part": "CO", "count": 1, "distances_Å": {"Pt–C": 1.911}, "Hirshfeld_charge_e": 0.14, "Hirshfeld_spin": 0.1}, {"part": "thf", "count": 1, "distances_Å": {"Pt–O": 2.087}, "Hirshfeld_charge_e": 0.36, "Hirshfeld_spin": 0.07}], "angles_degrees": {"C–Pt–C": [98], "C–Pt–O": [101, 160]}, "zero_point_energy_eV": 3.686, "atoms_Å": "Pt 0.000 0.000 0.000; C 1.769 -0.003 -0.900; O 2.692 0.010 -1.545; C -1.104 0.166 -1.551; O -1.703 0.261 -2.502; C 1.326 -1.079 4.029; C 1.775 0.384 3.945; C 0.873 0.962 2.865; O 0.554 -0.188 2.003; C 1.078 -1.433 2.575; H 0.395 -1.173 4.610; H 2.081 -1.734 4.485; H 2.832 0.447 3.642; H 1.662 0.922 4.896; H 1.348 1.731 2.240; H -0.084 1.338 3.255; H 2.006 -1.688 2.037; H 0.322 -2.212 2.407"}}, {"species": "Pt(CO)2(thf)⁻", "spin": "doublet", "⟨S²⟩_in_ωB97M-V": 0.77, "starts_relaxed": {"by the learned potential": 18, "by DFT": 2}, "in_ωB97X-D3(BJ)": {"parts": [{"part": "Pt", "count": 1, "Hirshfeld_charge_e": -0.2, "Hirshfeld_spin": 0.14}, {"part": "CO", "count": 2, "distances_Å": {"Pt–C": 1.889}, "Hirshfeld_charge_e": -0.33, "Hirshfeld_spin": 0.41}, {"part": "thf", "count": 1, "distances_Å": {"Pt–O": 4.562}, "Hirshfeld_charge_e": -0.13, "Hirshfeld_spin": 0.04}], "angles_degrees": {"C–Pt–C": [179], "C–Pt–O": [88, 91]}, "zero_point_energy_eV": 3.633, "atoms_Å": "Pt 0.000 0.000 0.000; C -0.499 -1.734 0.558; O -0.806 -2.815 0.887; C 0.506 1.725 -0.579; O 0.822 2.789 -0.952; C 0.167 -1.944 -3.207; C 0.494 -0.511 -3.685; C -0.890 0.134 -3.841; O -1.787 -0.949 -4.089; C -1.370 -1.967 -3.180; H 0.560 -2.698 -3.909; H 0.584 -2.140 -2.209; H 1.029 -0.526 -4.649; H 1.107 0.031 -2.950; H -0.969 0.838 -4.684; H -1.177 0.650 -2.906; H -1.813 -2.919 -3.512; H -1.736 -1.731 -2.163"}}], "notes_on_the_results": {"doubts": ["ωB97M-V lies 0.33 eV outside the other functionals' range for e⁻ + Pt(CO)2(thf) → Pt(CO)2⁺ + THF + 2 e⁻, so the main value is unsure. In smaller compounds of transition metals where it did so, CCSD(T) usually lay towards the others."]}, "run_times": ["ωB97X-D3(BJ) relaxations of a neutral species, with its vibrations, and its single points in four functionals and with spin–orbit coupling, and its ions at that structure, its Hartree–Fock orbitals and its dipole in small fields, in PySCF (18 atoms): 1,073 s on 16 vCPUs (Intel Xeon).", "search over the ions' shapes, conformers and spins, with the learned potential OrbMol-v2, 3 runs (5 to 18 atoms): 21 to 95 s each on 4 vCPUs (AMD EPYC).", "ωB97X-D3(BJ) relaxations of a cation, with its vibrations, and its single points in four functionals and with spin–orbit coupling, in PySCF (18 atoms): 1,143 s on 16 vCPUs (AMD EPYC).", "ωB97X-D3(BJ) relaxations of an anion, with its vibrations, and its single points in four functionals and with spin–orbit coupling, in PySCF (18 atoms): 1,685 s on 16 vCPUs (AMD EPYC).", "search over shapes, conformers and spins, with the learned potential OrbMol-v2 (16 atoms): 32 s on 4 vCPUs (AMD EPYC).", "ωB97X-D3(BJ) relaxations of a neutral species, with its vibrations, and its single points in four functionals and with spin–orbit coupling, in PySCF (16 atoms): 657 s on 8 vCPUs (AMD EPYC).", "ωB97X-D3(BJ) relaxations of a neutral species, with its vibrations, and its single points in four functionals and with spin–orbit coupling, and its ions at that structure, its Hartree–Fock orbitals and its dipole in small fields, in PySCF, 3 runs (2 to 13 atoms): 21 to 701 s each on 4 vCPUs (AMD EPYC).", "ωB97X-D3(BJ) relaxations of a cation, with its vibrations, and its single points in four functionals and with spin–orbit coupling, in PySCF, 3 runs (2 to 13 atoms): 26 to 371 s each on 4 vCPUs (AMD EPYC, Intel Xeon).", "ωB97X-D3(BJ) relaxations of an anion, in PySCF, 2 runs (2 to 13 atoms): 14 to 40 s each on 4 vCPUs (AMD EPYC, Intel Xeon).", "ωB97X-D3(BJ) relaxations of an anion, with its vibrations, and its single points in four functionals and with spin–orbit coupling, in PySCF (5 atoms): 632 s on 4 vCPUs (Intel Xeon)."]}